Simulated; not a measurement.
{"formula": "RbWCl6", "space_group": "C2/c", "property": "relaxed structure and formation energy", "method": {"name": "r²SCAN+U+rVV10 (U = 3 eV on W)", "program": "dft", "known_error": "On oxides and halides with a U in our tests, it missed measured formation enthalpies by 0.03 eV per atom and volumes by 2% on average. Its competing phases and elements may have used any of our builds. Put on one zero, their energies agreed within 0.13 meV per atom in nine of ten, but about one magnetic run in fifty ended in another state."}, "notes": ["A learned potential took the relaxation's first steps, and DFT finished it. No distortion of lower symmetry was looked for, except any that an order of spins or orbitals brings, so the crystal may be unstable against one.", "The values with spin–orbit coupling rest on a further run, with no atom moved and the spins started along c. All the others leave it out.", "The hull is built from a list of measured and predicted phases of these elements, in the same method. Most of those were relaxed by a learned potential and then loosely by DFT, which in a few left the potential's cell as it was.", "The energies of the metals with a U, and of O₂, F₂ and Cl₂, each have a shift that is fitted to measured formation enthalpies.", "A label such as Cl1 counts that element's sites, in the structure's order.", "The formation energy is relative to bcc Rb, W's fitted energy and Cl₂'s fitted energy.", "Our list of phases has no other structure of this formula, so none was compared.", "The relaxed crystal is itself among the listed phases, one from the Materials Project.", "The formation energy isn't corrected for spin–orbit coupling.", "The magnetic orders were compared without spin–orbit coupling, which is strong on W, and can change which is lowest.", "r²SCAN+U+rVV10 can choose the wrong magnetic order, or give one to a crystal that really has none.", "A U can give moments to a compound with one d electron that really has none, as it does the metal SrVO₃, and VO₂, whose ions really pair."], "caution": "Some of these results are doubtful; see the notes after them.", "structure": {"cell": {"a": 11.672, "b": 6.167, "c": 11.938, "beta": 101.61}, "sites": [["Rb", "4e", 0, 0.0956, 0.25], ["W", "4c", 0.25, 0.25, 0], ["Cl", "8f", 0.0783, 0.4003, 0.8962], ["Cl", "8f", 0.1475, 0.0613, 0.535], ["Cl", "8f", 0.2126, 0.4101, 0.1678]], "relaxed_in": "r²SCAN+U+rVV10 (U = 3 eV on W)", "before_relaxation": {"source": "a calculated one from the Materials Project", "space_group": "C2/c", "cell": {"a": 11.848, "b": 6.332, "c": 12.132, "beta": 101.78}, "sites": [["Rb", "4e", 0, 0.0995, 0.25], ["W", "4c", 0.25, 0.25, 0], ["Cl", "8f", 0.0811, 0.3964, 0.8977], ["Cl", "8f", 0.1485, 0.0519, 0.5343], ["Cl", "8f", 0.2137, 0.4066, 0.1647]]}}, "values": {"formation_energy_eV_per_atom": -1.35, "energy_above_hull_meV_per_atom": 0, "band_gap_eV": 1.33, "gap_is_direct": false, "least_direct_gap_eV": 1.36, "density_g_per_cm3": 3.8, "volume_Å3_per_atom": 26.31, "magnetic_order": "antiferromagnetic", "kind_of_order_is_decided_in_this_method": false, "net_moment_μB_per_formula_unit": 0.0, "band_gap_with_spin_orbit_eV": 1.29, "dimensions_of_bonding": 3, "is_polar": false, "nearest_neighbours_Å": {"W–Cl": 2.33, "Rb–Cl": 3.44}, "neighbours": {"Rb": "12 Cl at 3.44 to 3.59 Å [RbCl₁₂ anticuboctahedron]", "W": "6 Cl (2 at 2.33, 2 at 2.34 and 2 at 2.35 Å) [WCl₆ octahedron]", "Cl1": "1 W at 2.33 Å and 2 Rb at 3.55 and 3.59 Å", "Cl2": "1 W at 2.34 Å and 2 Rb at 3.50 Å", "Cl3": "1 W at 2.35 Å and 2 Rb at 3.44 and 3.49 Å"}, "lowest_mixture_of_other_formulas": [{"formula": "Rb2WCl6", "space_group": "Fm-3m", "share_of_atoms": 0.562, "formation_energy_eV_per_atom": -1.689, "structure_is_from": "the Materials Project"}, {"formula": "WCl6", "space_group": "R-3", "share_of_atoms": 0.438, "formation_energy_eV_per_atom": -0.898, "structure_is_from": "the Materials Project"}], "energy_above_that_mixture_meV_per_atom": -7}, "notes_on_the_results": {"notes": ["The lowest orders that were compared lie within 1 meV per magnetic atom of each other, so in this method the crystal would order only below about 10 K, if at all, unless other pairs of spins couple more strongly.", "The magnetic order is undecided, since the lowest states are too close to rank with confidence.", "The gap depends on the order: in r²SCAN+U+rVV10 and on the same k-points, another state, with a net moment of 1.0 μB per formula unit, has a gap that is 0.16 eV narrower.", "Occupations of the d shells' natural orbitals, out of 1 for each spin, with U = 3 eV on W: W, majority 0.98, 0.46, 0.44, 0.32 × 2 and minority 0.43, 0.42, 0.27 × 2, 0.21.", "The electrons with a U may settle in several states, and this is the lowest that a search found in this cell.", "The band gap is indirect, from a point near k = (0.46, 0.16, −0.47) to Γ. The least direct gap lies at a point near k = (0.29, 0.18, −0.37). Here k is in the reciprocal axes of the conventional cell.", "The gap in r²SCAN+U+rVV10 may be too narrow, but a U on Mo or W can also open a gap in a crystal that is really a metal."]}, "run_times": {"relaxation_and_ground_state": ["The learned potential PET-MAD, first guess at the structure, which DFT may not use (16 atoms): 26 s on 4 vCPUs (AMD EPYC).", "r²SCAN+U+rVV10 single point, 6 runs (16 atoms): from 15 s (16 k-points, light settings) to 38 s (24 k-points, spin-polarised, light settings) on 4 vCPUs (Intel Xeon), summing to 2.8 min.", "r²SCAN+U+rVV10 single point, 12 runs (spin-polarised): from 9 s (16 atoms, 16 k-points, light settings) to 42 s (16 atoms, 98 k-points) on 16 vCPUs, summing to 4.1 min.", "r²SCAN+U+rVV10 search for the lowest filling of the orbitals, 2 runs (16 atoms, 9 k-points, spin-polarised, light settings): 69 s to 12 min each on 4 vCPUs (Intel Xeon).", "r²SCAN+U+rVV10 relaxation (16 atoms, 24 k-points, spin-polarised, 5 steps): 29 s on 16 vCPUs (Intel Xeon).", "r²SCAN+U+rVV10 single point with band energies, 4 runs (16 atoms, spin-polarised): from 20 s (16 k-points, bands at 21 k-points) to 68 s (98 k-points, bands at 132 k-points) on 16 vCPUs, summing to 2.6 min.", "r²SCAN+U+rVV10+SOC single point with band energies (16 atoms, 16 k-points, bands at 21 k-points): 47 s on 16 vCPUs (Intel Xeon).", "Together these used 3.3 vCPU-hours."]}}